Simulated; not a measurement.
{"material": "amorphous Ge₃₈Se₆₂", "nominal_atomic_percent": {"Ge": 38.0, "Se": 62.0}, "how_its_cells_were_made": "A learned potential (a NEP) cooled 6 melts of about 100 atoms (starting temperature 1200 K) at 0.7 K/ps, under 0.3 GPa, and another, PET-MAD, annealed them. VASP, in r²SCAN+rVV10 without spin, then relaxed each glass's atoms and volume at 0 K. The melts were cooled under a load, which was chosen to bring six trial glasses near their measured densities. So fast a quench leaves more disorder than a real glass has, and the composition may really crystallise or unmix.", "cell": "Number 5 of 6. One cell's values scatter about the glass's.", "atoms_in_the_cell": {"Ge": 38, "Se": 62}, "structure": {"method": "A learned potential's quench, last relaxed in r²SCAN+rVV10 by our DFT code.", "cubic_cell_side_angstrom": 14.309, "positions_angstrom": {"Ge": [[13.74, 5.55, 6.06], [9.64, 3.64, 2.01], [3.78, 12.12, 7.75], [12.18, 9.54, 11.83], [2.77, 13.43, 1.38], [8.57, 0.69, 12.6], [2.24, 13.86, 5.04], [5.0, 1.45, 3.01], [12.01, 5.76, 11.85], [1.5, 3.36, 3.94], [5.95, 8.16, 13.72], [0.56, 6.98, 12.77], [6.78, 4.33, 4.82], [9.13, 1.62, 5.01], [0.1, 11.49, 14.12], [11.67, 10.11, 4.81], [8.47, 8.23, 5.56], [5.27, 6.83, 10.7], [10.63, 12.42, 13.94], [0.71, 8.33, 4.72], [13.21, 3.77, 0.42], [11.98, 10.73, 8.12], [8.9, 11.79, 6.44], [6.69, 1.42, 9.88], [10.5, 7.1, 3.94], [3.23, 9.86, 1.03], [1.94, 7.15, 2.69], [7.41, 6.86, 1.82], [5.31, 8.81, 7.76], [3.01, 1.22, 9.67], [13.61, 1.78, 2.94], [9.51, 13.57, 9.14], [11.16, 3.13, 7.49], [0.45, 13.17, 8.62], [3.21, 6.27, 6.68], [8.2, 14.28, 1.87], [9.74, 3.71, 10.07], [4.27, 3.98, 10.5]], "Se": [[7.39, 7.69, 7.82], [14.07, 5.54, 10.86], [1.83, 11.24, 8.74], [1.75, 13.1, 13.6], [12.33, 7.66, 13.38], [5.73, 11.05, 8.45], [12.18, 3.93, 2.59], [10.16, 10.71, 12.34], [1.03, 13.47, 3.03], [6.07, 3.45, 2.57], [2.96, 5.38, 4.16], [0.71, 5.24, 0.28], [5.95, 5.9, 0.2], [7.44, 13.59, 11.02], [4.08, 8.31, 2.53], [3.44, 1.73, 4.92], [3.72, 12.07, 5.35], [9.68, 6.28, 1.52], [0.86, 7.24, 7.03], [3.98, 8.53, 5.87], [10.89, 9.23, 2.79], [9.27, 4.16, 4.45], [6.99, 8.16, 11.58], [6.48, 6.67, 3.99], [12.57, 13.07, 9.31], [10.16, 0.8, 2.83], [0.4, 14.26, 6.47], [3.94, 9.3, 13.14], [12.13, 8.71, 9.7], [8.64, 12.15, 0.9], [14.01, 1.57, 0.56], [11.75, 5.43, 7.3], [13.33, 6.64, 3.98], [14.17, 10.78, 11.91], [9.48, 11.06, 8.68], [0.86, 9.82, 1.3], [11.68, 2.42, 9.75], [7.28, 1.35, 0.16], [14.01, 10.48, 5.02], [0.39, 3.41, 6.13], [6.47, 13.93, 3.53], [8.81, 3.55, 7.89], [7.31, 9.14, 1.07], [10.03, 6.02, 10.57], [7.52, 10.48, 5.08], [4.41, 11.81, 1.78], [6.13, 4.98, 9.44], [4.38, 0.12, 8.1], [11.36, 3.97, 13.26], [8.08, 2.88, 11.64], [11.5, 1.52, 5.87], [3.73, 7.98, 9.37], [3.65, 1.28, 1.08], [12.49, 12.16, 1.06], [10.85, 0.28, 12.94], [2.67, 3.43, 8.86], [3.7, 5.62, 12.1], [8.0, 13.86, 7.17], [4.61, 1.78, 11.49], [1.0, 0.35, 10.41], [10.92, 12.33, 5.3], [10.95, 8.66, 6.52]]}}, "density": {"method": "The volume that VASP's r²SCAN+rVV10 gave after the learned potential's quench.", "known_error": "It was about 4% under the measured density in 32 chalcogenide glasses and films.", "g_per_cm3": 4.34}, "thermal_conductivity": {"method": "Calculated by the harmonic theory of Allen and Feldman, in r²SCAN+rVV10 without spin, by our plane-wave PAW DFT code. That relaxed the cell's atoms again at its volume, to 0.003 eV/Å, and found its force constants by perturbation theory, at 300 eV and Γ. They were interpolated to 4×4×4 wavevectors, with the long-ranged forces of the Born charges. A mode's diffusivity sums its couplings to the others by the heat flux, and we gave that sum's delta function a Gaussian's standard deviation of 0.41 meV, which is four spacings of the lower half of the modes. The modes have Bose–Einstein statistics, and the structure is frozen at every temperature. Anharmonicity, the long free paths of sound waves, any electrons' heat and a film's interfaces are left out.", "known_error": "It usually reads low, and it failed its check on changes. For about 35 chalcogenide glasses and films at room temperature, it gave a median of about 0.75 of the measured value, and 0.6 to 1.15 for eight in ten. Most bulk selenides read about 0.7, as did Ge₂Sb₂Te₅, the best-measured film, while one laboratory's films and two Te-rich glasses mostly read high. It followed the changes among bulk Ge–Ga–Se glasses, but among like tellurides it did worse than assuming none. Other temperatures are unchecked, and many such glasses soften or crystallise below 600 K.", "at_300_k_w_per_m_k": 0.174, "along_x_y_and_z_at_300_k_w_per_m_k": [0.162, 0.192, 0.168], "by_temperature_w_per_m_k": {"100 K": 0.153, "150 K": 0.165, "200 K": 0.17, "250 K": 0.173, "300 K": 0.174, "400 K": 0.176, "500 K": 0.177, "600 K": 0.177}}, "dielectric_response": {"method": "Perturbation theory in r²SCAN+rVV10 by our DFT code, on one shifted k-point, with the ions' part from the harmonic modes at Γ. One soft mode can dominate that part in a cell.", "known_error": "These weren't checked against measurements, and defect levels in a quenched cell's gap can inflate them. In 99 chalcogenide cells the electronic constant was a median 6% above that of a method in VASP, and the static one 9%.", "electronic_dielectric_constant": 7.4, "static_dielectric_constant": 12.6, "mean_born_charges_e": {"Ge": 2.41, "Se": -1.47}}, "run_times": ["r²SCAN+rVV10 relaxation, perturbation theory with a field and Allen–Feldman sums in our DFT code (100 atoms): 966 s on 16 vCPUs (AMD EPYC)."]}